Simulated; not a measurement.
{"formula": "CaAgSbTe3", "space_group": "P2_1/m", "property": "point defect", "of": {"defect": "Sn on Sb's site"}, "method": {"name": "HSE06 supercell at one k-point, with the atoms held where r²SCAN+rVV10 left them after a search in PBEsol, and corrected for its size", "program": "VASP 6.6.1, with our DFT code for the band gap and the permittivities, and pydefect 0.10.1 for the correction"}, "notes": ["Charges from +1 to −1 were calculated, in a supercell of 48 atoms whose images lie 11.6 Å apart. There, at one mean-value k-point, away from Γ, VASP relaxed eight defect structures with PBEsol, and then, with r²SCAN+rVV10, the best at each charge that the defect held. A relaxation stops, often at its first step in the second functional, once it is predicted to gain under 4 meV more in the first or 8 meV in the second, and that gain is counted. One that runs out of steps may have up to 50 meV left. The size correction (after Kumagai and Oba) uses a static permittivity of 28 to 100 by axis.", "Only the nearest neighbours are listed, so longer bonds may be left out.", "The remaining notes are on the crystal's structure and ground state.", "r²SCAN+rVV10 puts Cu's and Ag's filled d levels too high, so such a compound's gap is typically 0.6 to 1.1 eV too narrow, and can close.", "With spin–orbit coupling a gap in r²SCAN+rVV10 is usually too narrow, so it needn't be nearer the real one than the gap without."], "caution": "Some of these results are doubtful; see the notes after them.", "structure": {"cell": {"a": 8.771, "b": 4.334, "c": 9.632, "beta": 102}, "sites": [["Ag", "2e", 0.0758, 0.25, 0.0797], ["Ca", "2e", 0.1802, 0.25, 0.7575], ["Sb", "2e", 0.6698, 0.25, 0.6532], ["Te", "2e", 0.0972, 0.25, 0.3831], ["Te", "2e", 0.5792, 0.25, 0.3379], ["Te", "2e", 0.7372, 0.25, 0.9901]], "relaxed_in": "r²SCAN+rVV10", "starting_structure": "a calculated one from the Alexandria database"}, "values": {"host_band_gap_eV": 1.22, "stable_charges": [0, -1], "transition_levels": [{"charges": "0/-1", "above_valence_band_eV": null, "below_conduction_band_eV": null}]}, "ground_state": {"method": "r²SCAN+rVV10", "program": "our DFT code", "energy_above_hull_meV_per_atom": 73, "magnetic_order": "none"}, "notes_on_the_results": {"notes": ["VASP then ran HSE06 on three of the defect's structures and on the perfect cell, with the atoms held. Those are the states that were stable in r²SCAN or might become so, and the hybrid hasn't tested any other charge. The valence-band top is the perfect cell's highest level, moved by r²SCAN's step from its k-point to the true top, and the gap of 1.2 eV is HSE06's by our DFT code. These values leave out spin–orbit coupling, which narrows the ground state's gap by 0.22 eV.", "A carrier is widely spread in the hybrid. In so small a cell its exchange with itself and the size correction then make its level too deep, so that isn't settled. In our tests such acceptors came out 0.15 to 0.35 eV deeper than measured.", "A charge of +1 isn't counted, since its last carriers are probably the band's own, which only so small a cell holds near the defect.", "As the Fermi level rises through the gap, the defect's charge seems to go from +1 to 0, then −1. (+1/0) isn't settled, and came out 0.03 eV above the valence-band top and 1.19 eV below the conduction-band bottom. (0/−1) isn't settled, and came out 0.09 eV above the valence-band top and 1.13 eV below the conduction-band bottom.", "Counting from the valence-band top, the study from r²SCAN+rVV10's energies, in the same gap, has (0/−1) shallow, under 0.01 eV from the valence-band top by a hydrogen-like model.", "At a charge of −1, it has 6 Te at 3.08 to 3.19 Å and 2 Ag at 3.69 Å, where Sb had 6 Te at 2.97 to 3.18 Å and 2 Ag at 3.73 Å. At a charge of 0, with one unpaired electron and 46% of the atoms' spin on one Sn and two Te, it has 6 Te at 3.02 to 3.12 Å, where Sb had 6 Te at 2.97 to 3.18 Å. At a charge of +1, it has 6 Te at 2.98 to 3.08 Å, where Sb had 6 Te at 2.97 to 3.18 Å.", "At a charge of +1 and 0 a carrier has a wide orbital, which in so small a cell gains up to 0.09 eV too much by exchange with itself, so it may be bound that much less."], "on_the_method": {"known_error": "Twenty donors' levels were 0.13 eV from measured ones on average, but the eight deeper than 0.1 eV were 0.3 off and the worst 1.2."}}, "run_times": {"this_property": ["Our DFT code, r²SCAN single point, 2 runs (12 atoms): 12 s (30 k-points) and 23 s (120 k-points) on 4 vCPUs (AMD EPYC).", "Our DFT code, r²SCAN single point with band energies (12 atoms, 72 k-points, bands at 92 k-points): 21 s on 16 vCPUs (AMD EPYC).", "Our DFT code, r²SCAN single point with band energies, 3 runs (12 atoms): from 26 s (72 k-points, bands at 21 k-points) to 33 s (70 k-points, bands at 4 k-points) on 4 vCPUs, summing to 88 s.", "Our DFT code, HSE06 single point with band energies (12 atoms, 48 k-points, bands at 4 k-points): 3.1 min on 16 vCPUs (AMD EPYC).", "Our DFT code, HSE06 single point (12 atoms, 48 k-points): 1.9 min on 16 vCPUs (AMD EPYC).", "Our DFT code, r²SCAN DFPT Γ-point phonons, permittivity and Born charges with their ground state (12 atoms, 72 k-points, 216-point k-mesh for the density and further k-points of its own for the field's response): 8.4 min on 16 vCPUs (Intel Xeon).", "pydefect, finite-size charge corrections, 10 runs: 2 to 4 s each on 4 vCPUs, summing to 26 s.", "Its runs, timed or not, include those on the perfect crystal, and the semilocal search for the defect's structures."]}}